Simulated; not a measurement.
{"formula": "Cu2Te2Se5", "space_group": "C2/m", "property": "Seebeck coefficient against doping and temperature", "of": {"carriers": "electrons"}, "method": {"name": "Boltzmann equation at a constant relaxation time, on r²SCAN's bands with spin–orbit coupling and without rVV10", "program": "The DFT code and BoltzTraP2 26.3.1", "known_error": "In our tests on six undoped semimetals at 300 K, it had the wrong sign in four, and missed the measured coefficients by 9 to 177 μV/K. In later tests with the DFT code on ScAs and WSi₂, whose bands overlap by over 1 eV, it had the right signs, and missed their small coefficients by up to 7 μV/K. Our only test on a doped crystal whose bands overlap by over 0.1 eV in r²SCAN was Cu₃SbSe₄, which is really a semiconductor, and there it missed measured coefficients by up to 340 μV/K. Our checks add no k-points between the lines that a note describes, so a value can occasionally be off by several times what they show, above all where many bands cross near an edge, as in a supercell."}, "notes": ["Each mass is that of one parabolic band with as many electrons and the same conductivity or Seebeck coefficient. Those are of the electrons alone, and count the undoped crystal's own among them.", "The values without an axis are for grains of all orientations side by side. In so low a symmetry the axes are the conductivity's principal ones, which are found anew at each doping and temperature.", "While one sign of carrier conducts, the coefficient depends on how the relaxation time changes with energy, and not on its length. The second set of values has scattering in proportion to the density of states, which in doped crystals missed measurements by more, nearly always falling short, and sometimes had the wrong sign. Among undoped semimetals it had the measured sign in CoSi, NbP, NbAs, TaAs and ScAs, but on r²SCAN's bands not in Fe₂VAl.", "Doping only moves the Fermi level in the static crystal's bands, which is crude at 10²¹ per cm³. Phonon drag and polarons are left out, and whether the crystal can be so doped or so heated isn't calculated.", "The remaining notes are on the crystal's structure and ground state.", "r²SCAN+rVV10 puts Cu's and Ag's filled d levels too high, so such a compound's gap is typically 0.6 to 1.1 eV too narrow, and can close."], "caution": "Some of these results are doubtful; see the notes after them.", "structure": {"cell": {"a": 17.774, "b": 4.037, "c": 6.422, "beta": 99.38}, "sites": [["Cu", "4i", 0.1286, 0, 0.8849], ["Te", "4i", 0.4232, 0, 0.6913], ["Se", "2a", 0, 0, 0], ["Se", "4i", 0.1525, 0, 0.5424], ["Se", "4i", 0.324, 0, 0.9368]], "relaxed_in": "r²SCAN+rVV10", "starting_structure": "a calculated one from the Alexandria database"}, "values": {"net_doping_per_cm3": [1e+18, 1e+19, 1e+20, 1e+21], "seebeck_coefficient_microvolt_per_K": {"300 K": [18, 16, -1, -33], "600 K": [13, 12, 3, -45], "900 K": [11, 10, 4, -42]}, "seebeck_coefficient_with_scattering_by_density_of_states_microvolt_per_K": {"300 K": [5, 5, 4, -16], "600 K": [7, 7, 4, -24], "900 K": [2, 2, -1, -25]}, "seebeck_coefficient_by_axis_microvolt_per_K": {"best conducting": {"300 K": [-6, -8, -23, -43], "600 K": [-25, -26, -34, -64], "900 K": [-32, -32, -38, -70]}, "second": {"300 K": [64, 63, 36, -14], "600 K": [79, 79, 68, -17], "900 K": [84, 84, 80, 8]}, "third": {"300 K": [2, 1, 6, -20], "600 K": [3, 3, 5, 10], "900 K": [8, 7, 6, 9]}}, "conductivity_over_relaxation_time_1e18_per_ohm_m_s": {"300 K": [19, 19, 19, 34], "600 K": [26, 26, 26, 33], "900 K": [32, 32, 32, 36]}, "conductivity_over_relaxation_time_by_axis_1e18_per_ohm_m_s": {"best conducting": {"300 K": [30, 30, 31, 66], "600 K": [41, 41, 42, 65], "900 K": [51, 51, 52, 69]}, "second": {"300 K": [19, 19, 17, 28], "600 K": [25, 25, 24, 24], "900 K": [30, 30, 29, 24]}, "third": {"300 K": [8.8, 8.8, 8.7, 9.8], "600 K": [12, 12, 12, 11], "900 K": [15, 15, 15, 15]}}, "undoped_seebeck_coefficient_microvolt_per_K": {"300 K": 18, "600 K": 13, "900 K": 11}, "undoped_seebeck_coefficient_with_scattering_by_density_of_states_microvolt_per_K": {"300 K": 5, "600 K": 7, "900 K": 2}, "undoped_seebeck_coefficient_by_axis_microvolt_per_K": {"best conducting": {"300 K": -6, "600 K": -25, "900 K": -32}, "second": {"300 K": 65, "600 K": 79, "900 K": 84}, "third": {"300 K": 2, "600 K": 3, "900 K": 8}}, "undoped_conductivity_over_relaxation_time_1e18_per_ohm_m_s": {"300 K": 19, "600 K": 26, "900 K": 32}, "undoped_conductivity_over_relaxation_time_by_axis_1e18_per_ohm_m_s": {"best conducting": {"300 K": 30, "600 K": 41, "900 K": 51}, "second": {"300 K": 19, "600 K": 25, "900 K": 30}, "third": {"300 K": 8.8, "600 K": 12, "900 K": 15}}, "undoped_carriers_of_each_sign_per_cm3": {"300 K": 1.8e+20, "600 K": 3.2e+20, "900 K": 5e+20}, "fermi_level_above_the_conduction_band_bottom_eV": {"300 K": [0.22, 0.22, 0.24, 0.34], "600 K": [0.22, 0.22, 0.24, 0.34], "900 K": [0.23, 0.23, 0.24, 0.33]}, "conductivity_mass_in_electron_masses": {"300 K": [0.51, 0.51, 0.53, 0.83], "600 K": [0.67, 0.68, 0.7, 0.96], "900 K": [0.87, 0.87, 0.89, 1.1]}, "seebeck_mass_in_electron_masses": {"300 K": [0.97, 0.99, 1.2, 1.2], "600 K": [1.2, 1.2, 1.2, 1.3], "900 K": [1.2, 1.2, 1.2, 1.3]}, "highest_power_factor_over_relaxation_time_1e10_W_per_m_K2_s": {"300 K": 5.9, "600 K": 6.6, "900 K": 6.3}, "doping_at_that_power_factor_per_cm3": {"300 K": 6e+20, "600 K": 1e+21, "900 K": 1e+21}, "seebeck_coefficient_at_that_power_factor_microvolt_per_K": {"300 K": -46, "600 K": -45, "900 K": -42}, "overlap_of_these_bands_eV": 0.29}, "ground_state": {"method": "r²SCAN+rVV10", "program": "dft", "energy_above_hull_meV_per_atom": 99, "magnetic_order": "none"}, "notes_on_the_results": {"notes": ["The undoped crystal's own electrons and holes change the coefficient by 10 μV/K or more up to 10²⁰ per cm³ at 300 K, up to 10²¹ at 600 K and up to 10²¹ at 900 K, and the second set's often at heavier doping and lower temperature too. Those values, of which some even have their sign reversed, hang on the overlap, and on giving electrons and holes the same relaxation time. r²SCAN can close a real gap.", "The bands have an overlap of 0.29 eV, against an overlap of 0.32 eV without spin–orbit coupling. A narrow gap or an overlap can change much with the method, and these results with it.", "Within 0.3 eV of their bottom, the conduction bands have minima at the zone-boundary point k = (0, 0, 0.5) (one valley) and at a point near k = (0.34, 0.09, 0.1) (one valley, 0.25 eV higher). Here k is in the reciprocal axes of the conventional cell. Valleys with a barrier of under 15 meV between them count as one. Where two bands cross, the interpolation can make the crossing look like a valley.", "The sums count the calculated bands' states within 1.2 eV of the band edges, with BoltzTraP2's limit on the Fermi function's argument (fd._FD_XMAX) set to 60. For the second set, our script finds the mean squared velocity at each energy in bins of 0.005 meV, on up to eight randomly shifted k-meshes.", "BoltzTraP2 interpolated the bands from 2,104 k-points that symmetry leaves distinct, and misses further points near the edges by about 1 meV. The crystal's lattice planes lie up to 8.8 Å apart, so each k-point near a band edge was put on a line of 16 across the zone, at right angles to those planes. As a check, the sums were repeated with lines of half as many, and with a Fourier series that is smoother from one line to the next, and on a coarser mesh of the interpolated bands, each time with other random shifts. That changes the given tables of Seebeck coefficients and conductivities by 1% or less, with a coefficient's size taken as at least 86 μV/K and at most 500.", "If the real crystal has a gap, even HSE06 may leave it too narrow or closed, since the structure was relaxed without one, which can move the bonds that set it.", "The undoped values hang on the overlap, and the coefficient above all on the assumption that electrons and holes have the same relaxation time.", "The highest power factor is sought among the dopings of 10¹⁷ to 10²¹ per cm³ that give the coefficient the carriers' own sign, and leave the Fermi level within 0.5 eV of the overlap. At 600 and 900 K it is still rising at one of those limits. At 300, 600 and 900 K its coefficient is under 100 μV/K in size, so the carriers' own conduction of heat would leave a poor thermoelectric."]}, "run_times": {"this_property": ["r²SCAN single point (9 atoms, 48 k-points): 13 s on 4 vCPUs (Intel Xeon).", "r²SCAN single point (9 atoms, 392 k-points): 17 s on 16 vCPUs (Intel Xeon).", "r²SCAN single point with band energies (9 atoms, 200 k-points, bands at 282 k-points): 28 s on 16 vCPUs (Intel Xeon).", "r²SCAN single point with band energies, 2 runs (9 atoms, 200 k-points): 24 s (bands at 28 k-points) and 38 s (bands at 15 k-points) on 4 vCPUs (Intel Xeon).", "r²SCAN+SOC single point with band energies, 6 runs (9 atoms, 240 k-points): from 18 s (bands at 51 k-points) to 89 s (bands at 133 k-points) on 16 vCPUs, summing to 5.5 min.", "r²SCAN+SOC single point with band energies, 7 runs (9 atoms, 240 k-points): from 70 s to 7.6 min (both of those: bands at 215 k-points) on 16 vCPUs (Intel Xeon), summing to 25 min.", "BoltzTraP2, band interpolation and Boltzmann transport, 3 runs (9 atoms, 10 bands): from 2.2 min (1,582 irreducible k-points) to 3.1 min (2,104 irreducible k-points) on 16 vCPUs, summing to 8.1 min.", "BoltzTraP2, band interpolation and Boltzmann transport (9 atoms, 10 bands, 2,104 irreducible k-points): 81 s on 4 vCPUs (AMD EPYC).", "BoltzTraP2, band interpolation and search for valleys (9 atoms, 10 bands, 608 irreducible k-points): 16 s on 4 vCPUs (AMD EPYC).", "Together these used 11 vCPU-hours."]}}